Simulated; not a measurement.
{"formula": "HfTi2Ru", "space_group": "P4/mmm", "property": "plasma frequency and Fermi velocity", "method": {"name": "r²SCAN", "program": "The DFT code and BoltzTraP2 26.3.1", "known_error": "In our tests on 28 metals, its plasma frequencies missed the measured ones by 13% in the median and were mostly too high, most of all in the magnets Fe and FeSn, at 1.7 and 2.6 times the measured."}, "notes": ["BoltzTraP2 interpolated the bands from 276 irreducible k-points. The sums over the Fermi surface are at 300 K, without spin–orbit coupling. The plasma frequency is Drude's, unscreened. All electrons are taken to have one mean free path λ, which isn't calculated. Correlations that make electrons heavier are left out."], "values": {"plasma_frequency_eV": 4.41, "rms_fermi_velocity_1e5_m_per_s": 3.73, "resistivity_times_mean_free_path_1e-16_ohm_m2": 9.84, "lowest_plasma_frequency_eV": 3.65, "highest_plasma_frequency_eV": 4.75, "resistivity_times_mean_free_path_along_best_axis_1e-16_ohm_m2": 8.53, "resistivity_times_mean_free_path_along_worst_axis_1e-16_ohm_m2": 14.2}, "structure": {"cell": {"a": 3.1, "c": 7.038}, "sites": [["Hf", "1a", 0, 0, 0], ["Ti", "2h", 0.5, 0.5, 0.2874], ["Ru", "1b", 0, 0, 0.5]], "relaxed_in": "r²SCAN", "starting_structure": "a calculated one from the Alexandria database"}, "ground_state": {"method": "r²SCAN", "program": "dft", "energy_above_hull_meV_per_atom": 73, "magnetic_order": "none"}, "notes_on_the_results": {"notes": ["The plasma frequency is 4.75 eV in the ab plane and 3.65 along c, with a root mean square of 4.41. On their own k-mesh, these sums have 0.90 states per eV and atom at the Fermi level.", "The resistivity times λ is 8.53 × 10⁻¹⁶ Ω m² in the ab plane and 14.2 along c, with a harmonic mean of 9.84.", "The remaining notes are on the crystal's structure and ground state.", "Another structure of this formula, one from Alexandria in space group Immm, lies 67 meV per atom below the crystal."]}, "run_times": {"this_property": ["r²SCAN single point with band energies, 3 runs (4 atoms, 648 k-points): from 6 s (bands at 126 k-points) to 14 s (bands at 320 k-points) on 4 vCPUs, summing to 27 s.", "BoltzTraP2, band interpolation and Boltzmann transport, 2 runs (4 atoms, 5 bands): 3 s (126 irreducible k-points) and 3 s (276 irreducible k-points) on 4 vCPUs (Intel Xeon).", "Together these used 2.2 vCPU-minutes."]}}